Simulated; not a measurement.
{"material": "amorphous Ta₅₂Y₄₈ oxide", "family": "amorphous high-κ oxides", "design": {"base": "Y", "second": "Ta", "second_percent": 52, "third": null, "third_percent": 0, "fourth": null, "fourth_percent": 0, "nitrogen": 0}, "nominal_atomic_percent": {"O": 66.89, "Ta": 17.22, "Y": 15.89}, "method": "One cell of this glass, which learned potentials quenched from the melt and DFT then relaxed. One cell's values scatter about the glass's. Springs kept the hot anions from pairing. So fast a quench leaves more disorder than a real glass has, and the composition may really crystallise or unmix. VASP then calculated the cells in r²SCAN+rVV10 at one k-point, without spin. A cell counts as relaxed if no force is over 0.15 eV/Å. A learned potential proposes how the ions follow a strain or a field, and directions in which it slides are pinned. That can leave one cell's modulus a fifth too high. The moduli are Voigt's averages, an upper bound. Neighbours are counted within 1.32 times the cation's usual distance to its three nearest anions, and their means are over the cations. The mean bond length averages each kind of bond's median. The formation energy is from the elements' crystals and molecules, whose runs had their own cutoff and k-meshes, with no correction. The electrons' responses are plain r²SCAN's. The spectrum is of independent electrons on a finer mesh, with the empty bands raised by HSE06's shift. Tauc's line is fitted where α is 30,000 to 200,000 per cm, and no gap is given where it ends well below the cells' lowest transitions. The index is at 633 nm, from ε∞ in a finite field, with that spectrum's dispersion.", "check_against_measurements": {"summary": "Against measurements on dense films and bulk glasses of oxides and oxynitrides, this method's mean error, and its root-mean-square error in a change, were: density 1% low and 5% (45 cases); Young's modulus 18% low and 21% (29 cases); index 1% high and 3% (34 cases); dielectric constant κ 3% low and 37% (76 cases); Tauc gap 13% low and 23% (31 cases, and 1 with no value). Over amorphous materials of all sorts, they were 1% high and 2% for 50 bond lengths, and 1% high and 13% for 53 coordination numbers. No formation energy or thermal conductivity was compared.", "properties": {"density": {"bar": "met", "least_change_taken_as_resolved": "12%"}, "Young's modulus": {"bar": "missed, with an error in a change of 21% (23% among films), against a bar of 11% and 64% for predicting no change", "least_change_taken_as_resolved": "26%"}, "refractive index": {"bar": "missed, with an error in a change of 4.1% among films, against a bar of 3.5% and 19% for predicting no change", "least_change_taken_as_resolved": "7%"}, "dielectric constant κ": {"bar": "missed, with an error in a change of 37% (45% among films), against a bar of 15% and 90% for predicting no change", "least_change_taken_as_resolved": "57%"}, "Tauc gap": {"bar": "missed, with an error in a change of 23%, against a bar of 9% and 39% for predicting no change", "least_change_taken_as_resolved": "26%"}, "mean bond length": {"bar": "missed, with an error in a change of 2.7% among films, against a bar of 2% and 22% for predicting no change", "least_change_taken_as_resolved": "4%"}, "mean coordination number": {"bar": "missed, with an error in a change of 13% (15% among films), against a bar of 10% and 69% for predicting no change", "least_change_taken_as_resolved": "17%"}}}, "atoms_in_the_cell": {"O": 69, "Ta": 18, "Y": 16}, "density_g_per_cm3": 6.84, "youngs_modulus_gpa": 94.062, "mean_coordination": 6.206, "mean_bond_length_angstrom": 2.152, "formation_energy_ev_per_atom": -3.458, "static_dielectric_constant": 19.062, "refractive_index": 2.03, "tauc_gap_ev": 5.169, "bulk_modulus_gpa": 97.111, "shear_modulus_gpa": 35.135, "electronic_dielectric_constant": 3.983, "hse06_gap_between_levels_at_gamma_ev": 5.119, "failures": [], "structure_from_the_learned_potential": {"cubic_cell_side_angstrom": 11.269, "positions_angstrom": {"O": [[4.491, 10.55, 10.908], [3.603, 3.867, 2.895], [6.933, 6.037, 11.269], [0.938, 6.861, 2.152], [2.584, 8.584, 6.495], [5.493, 8.19, 4.368], [9.539, 4.833, 0.136], [8.665, 5.292, 8.676], [7.175, 3.387, 10.246], [9.563, 9.153, 7.466], [10.03, 8.246, 4.389], [7.985, 11.108, 2.459], [3.605, 2.374, 11.246], [3.184, 8.254, 0.785], [5.555, 8.914, 1.687], [2.437, 0.061, 5.64], [8.654, 2.448, 1.051], [1.603, 4.255, 4.405], [3.146, 11.029, 8.121], [1.055, 4.026, 1.469], [10.416, 5.108, 3.587], [9.486, 7.355, 1.652], [2.974, 9.77, 3.295], [7.136, 7.198, 7.458], [0.336, 9.906, 5.567], [9.704, 10.923, 0.231], [9.557, 1.571, 8.88], [10.255, 2.473, 4.368], [7.17, 1.38, 6.585], [6.904, 5.707, 4.919], [4.865, 0.048, 2.555], [1.93, 2.376, 9.193], [9.316, 6.084, 5.887], [6.411, 4.322, 7.451], [7.99, 9.515, 9.793], [2.283, 1.582, 3.757], [2.984, 6.657, 3.734], [5.719, 8.227, 10.098], [3.176, 5.496, 0.891], [7.44, 2.284, 3.912], [5.481, 5.966, 2.707], [4.535, 4.544, 5.06], [5.37, 1.93, 8.959], [6.848, 0.394, 10.95], [11.135, 1.267, 2.023], [3.34, 2.904, 6.621], [2.623, 6.017, 8.232], [0.173, 2.786, 6.921], [5.911, 3.517, 1.047], [9.877, 7.33, 10.155], [0.355, 0.098, 7.863], [2.295, 11.071, 1.006], [0.342, 10.086, 2.762], [8.729, 3.565, 6.369], [7.63, 9.369, 5.334], [4.673, 6.754, 6.365], [0.907, 8.804, 8.368], [4.358, 4.53, 9.773], [0.95, 6.671, 5.689], [0.65, 6.011, 10.75], [4.678, 1.861, 4.597], [0.579, 0.321, 10.41], [11.227, 5.967, 7.959], [0.203, 9.095, 0.191], [9.457, 0.175, 5.242], [5.8, 10.366, 8.115], [5.004, 10.654, 5.284], [11.153, 3.697, 9.631], [7.964, 4.623, 2.419]], "Ta": [[7.688, 5.561, 6.646], [3.106, 3.143, 4.734], [3.849, 9.82, 1.387], [6.155, 10.054, 9.907], [11.029, 7.347, 0.678], [9.506, 9.519, 5.683], [4.753, 6.479, 4.418], [2.204, 5.163, 2.44], [0.13, 1.964, 8.536], [5.179, 3.05, 10.51], [8.272, 0.637, 0.852], [0.361, 10.995, 1.065], [8.536, 1.951, 5.286], [7.741, 4.422, 0.549], [10.379, 5.425, 9.567], [1.757, 10.251, 7.093], [3.687, 0.172, 4.068], [1.442, 7.166, 7.419]], "Y": [[4.293, 4.81, 7.404], [0.264, 0.578, 4.235], [10.364, 9.925, 9.419], [5.732, 8.715, 6.509], [7.734, 7.302, 9.592], [2.768, 0.611, 10.179], [5.927, 3.764, 3.238], [8.84, 6.452, 3.633], [6.449, 9.976, 3.461], [4.882, 1.015, 6.954], [2.058, 4.178, 10.581], [1.152, 8.281, 4.042], [10.96, 4.617, 5.644], [10.318, 3.413, 2.281], [7.744, 2.67, 8.306], [4.957, 6.911, 0.732]]}}, "structure_relaxed_by_dft": {"cubic_cell_side_angstrom": 11.198, "positions_angstrom": {"O": [[4.46, 10.555, 10.876], [3.546, 3.776, 2.836], [6.917, 6.087, 11.181], [0.897, 6.77, 2.066], [2.892, 8.553, 6.902], [5.354, 8.113, 4.5], [9.536, 5.016, 0.205], [8.545, 5.383, 8.576], [7.188, 3.466, 10.158], [9.409, 9.063, 7.344], [10.355, 7.972, 4.443], [7.84, 11.122, 2.367], [3.596, 2.491, 0.016], [3.141, 8.204, 0.685], [5.504, 8.775, 1.689], [2.738, 11.147, 5.748], [8.64, 2.542, 0.998], [1.547, 4.193, 4.329], [3.076, 11.062, 8.231], [0.995, 3.998, 1.392], [10.324, 5.127, 3.63], [9.373, 7.471, 1.706], [2.993, 9.673, 3.27], [6.873, 7.188, 7.375], [0.504, 9.845, 5.525], [9.612, 10.838, 0.202], [9.455, 1.409, 8.885], [10.24, 2.434, 4.386], [7.136, 1.319, 6.533], [6.779, 5.678, 4.892], [4.879, 0.007, 2.491], [1.88, 2.466, 9.162], [9.203, 6.068, 5.91], [6.356, 4.234, 7.376], [7.897, 9.545, 9.702], [2.265, 1.448, 3.814], [2.959, 6.566, 3.648], [5.608, 8.251, 9.974], [3.148, 5.459, 0.862], [7.468, 2.285, 3.868], [5.427, 5.909, 2.666], [4.493, 4.434, 5.014], [5.312, 1.984, 8.872], [6.794, 0.539, 10.804], [10.977, 1.245, 1.998], [3.272, 2.799, 6.55], [2.543, 5.761, 8.417], [0.132, 2.748, 6.917], [5.945, 3.51, 1.06], [9.746, 7.359, 10.072], [0.331, 0.098, 7.786], [2.252, 10.994, 1.023], [0.304, 9.988, 2.72], [8.68, 3.51, 6.348], [7.96, 8.821, 4.745], [4.421, 6.54, 6.359], [0.832, 8.73, 8.276], [4.472, 4.609, 9.763], [1.239, 6.649, 5.748], [0.628, 6.052, 10.585], [4.689, 1.848, 4.513], [0.563, 0.406, 10.321], [11.158, 5.954, 7.865], [0.199, 9.044, 0.145], [9.384, 0.057, 5.144], [5.688, 10.349, 8.029], [5.162, 10.555, 5.205], [10.888, 3.675, 9.545], [7.926, 4.674, 2.438]], "Ta": [[7.559, 5.565, 6.641], [3.051, 3.081, 4.658], [3.818, 9.736, 1.376], [6.07, 10.082, 9.817], [10.859, 7.321, 0.648], [9.608, 9.324, 5.547], [4.72, 6.364, 4.392], [2.147, 5.098, 2.391], [0.097, 1.945, 8.553], [5.208, 3.071, 10.471], [8.23, 0.726, 0.793], [0.312, 10.903, 1.025], [8.514, 1.896, 5.269], [7.741, 4.484, 0.567], [10.271, 5.455, 9.47], [1.792, 10.203, 7.142], [3.788, 0.134, 4.048], [1.569, 7.073, 7.499]], "Y": [[4.229, 4.635, 7.409], [0.235, 0.551, 4.151], [10.215, 9.933, 9.279], [5.187, 8.58, 6.637], [7.616, 7.347, 9.468], [2.756, 0.737, 10.219], [5.908, 3.706, 3.242], [8.747, 6.554, 3.684], [6.49, 9.773, 3.427], [4.803, 0.988, 6.899], [2.088, 4.318, 10.417], [1.255, 8.174, 3.906], [10.879, 4.614, 5.658], [10.236, 3.44, 2.332], [7.695, 2.593, 8.261], [4.905, 6.829, 0.674]]}}, "run_times": ["melt and quench on the learned potential PET-MAD-S 1.6 (with VASP's single points, to correct its pressure), 6 runs (102 to 103 atoms): 6,315 to 9,760 s each on 4 vCPUs (AMD EPYC).", "r²SCAN+rVV10 relaxation in VASP, 6 runs (102 to 103 atoms): 449 to 1,371 s each on 16 vCPUs (AMD EPYC, Intel Xeon).", "r²SCAN response to a field in VASP, 4 runs (102 to 103 atoms): 1,444 to 2,786 s each on 16 vCPUs (AMD EPYC, Intel Xeon).", "r²SCAN+rVV10 force constants in VASP, 4 runs (102 to 103 atoms): 737 to 993 s each on 16 vCPUs (AMD EPYC, Intel Xeon).", "r²SCAN+rVV10 elastic constants in VASP, 6 runs (102 to 103 atoms): 1,051 to 1,354 s each on 16 vCPUs (AMD EPYC, Intel Xeon).", "HSE06 levels in VASP, 4 runs (102 to 103 atoms): 254 to 581 s each on 16 vCPUs (AMD EPYC, Intel Xeon).", "r²SCAN optical spectrum in VASP, 4 runs (102 to 103 atoms): 654 to 1,527 s each on 16 vCPUs (AMD EPYC, Intel Xeon)."]}